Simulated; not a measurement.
{"formula": "AmVSiO5", "space_group": "P-1", "property": "refractive index and optical absorption", "method": {"name": "r²SCAN+U by independent particles, moved to HSE06's gap, without excitons, local fields, phonons or spin–orbit coupling", "program": "dft", "known_error": "We have no test on magnets, and in our tests on 54 other crystals with direct gaps over 1.2 eV, it missed the refractive index measured below the gap by 3% on average."}, "notes": ["Spin–orbit coupling, which is left out, splits a partly filled f shell, and may change the gap and this spectrum markedly.", "HSE06 can hold up moments and open a false gap in a compound that is really a metal, as many with one d electron or a mixed valence are.", "The onsets share the error of HSE06's gap. We have no test on such magnets, and in our tests on four magnetic dioxides of actinides HSE06 missed the measured gap by 0.3 eV on average.", "The remaining notes are on the crystal's structure and ground state.", "Nearly all the compounds of Am from which the hull is built are copies of like elements' compounds, so a missing competing phase is likelier than usual.", "A partly filled 5f shell has several states in r²SCAN, and a calculation can end in one that is up to 0.1 eV per atom above the lowest, with another gap and another ranking of the magnetic orders. In our tests against measurement, r²SCAN bound trivalent americium too weakly, by about 0.8 eV for each Am atom, and tetravalent by 0.4. So it can make americium divalent where it really isn't.", "The ground state's moments on americium are the spins alone, without the orbital moments that spin–orbit coupling brings. In trivalent americium, the usual kind, the orbital moment cancels the spin, so americium may really have no moment.", "r²SCAN puts the filled 5f levels of americium too high and the empty ones too low, so the real gap may be much wider than r²SCAN's, as it was by 1.5 to 2 eV in our tests of three dioxides.", "r²SCAN+U can choose the wrong magnetic order, or give one to a crystal that really has none."], "caution": "Some of these results are doubtful; see the notes after them.", "structure": {"cell": {"a": 5.521, "b": 5.597, "c": 6.996, "alpha": 105.05, "beta": 101.88, "gamma": 106.81}, "sites": [["Am", "2i", 0.3408, 0.6877, 0.2349], ["V", "1a", 0, 0, 0], ["V", "1b", 0, 0, 0.5], ["Si", "2i", 0.3143, 0.673, 0.7429], ["O", "2i", 0.0649, 0.9123, 0.2406], ["O", "2i", 0.0925, 0.6687, 0.8655], ["O", "2i", 0.2684, 0.3757, 0.5934], ["O", "2i", 0.3112, 0.8668, 0.6033], ["O", "2i", 0.3987, 0.2393, 0.081]], "relaxed_in": "r²SCAN+U (U = 1 eV on V)", "starting_structure": "a guess, made by putting other elements into another crystal's structure, with its cell estimated from like compounds, by learned potentials and a fit to DFT's volumes"}, "values": {"refractive_index_at_long_wavelengths": 2.19, "electronic_permittivity": 4.84, "refractive_index_at_589_nm": 3.34, "refractive_index_at_589_nm_by_polarisation": {"at 53° from b": 2.05, "at 3° from c": 3.11, "at 34° from a": 4.81}, "birefringence_at_long_wavelengths": 0.462, "birefringence_at_589_nm": 2.762, "abbe_number": null, "onset_of_direct_absorption_at_1_per_μm_eV": 2.08, "onset_above_band_gap_eV": 0.02, "onset_of_direct_absorption_at_10_per_μm_eV": 2.1, "direct_absorption_at_589_nm_per_μm": 11, "efficiency_of_an_ideal_solar_cell_0.5_μm_thick_by_direct_absorption_percent": 20.7}, "ground_state": {"method": "r²SCAN+U", "program": "dft", "energy_above_hull_meV_per_atom": 0, "magnetic_order": "antiferromagnetic"}, "notes_on_the_results": {"notes": ["Every transition is moved up by 1.49 eV, which makes the least direct gap 2.08 eV, as in HSE06. The band gap in HSE06 is 2.06 eV, and without phonons nothing is absorbed between the two.", "The transition across r²SCAN+U's least direct gap is weak: its Kane energy 2|p|²/m is 0.01 eV, as a mean over polarisations. No transition at that point up to 3.0 eV higher has a mean Kane energy of 1 eV. But absorption is strong just above that gap, so the transition across the least direct gap doesn't describe the edge.", "The polarisations' onsets lie close together: their spread, from where one reaches 1 per μm to where all do, is 0.07 eV.", "Up to 9 eV, the mean ε₂, smoothed by 0.1 eV, has peaks of 6.9 at 2.2 eV, 2.2 at 5.4 eV, 2.1 at 6.6 eV and 3.8 at 8.5 eV.", "Light of 589 nm lies above the direct gap, so the index there is the real part of a complex one, which we haven't tested and which can change fast with the wavelength. The mean index doesn't rise from 656 nm to 486, where it is 2.59 and 1.92, so it has no Abbe number.", "The mean indices, the absorption, its onsets and the efficiency are from n and k averaged over the three principal polarisations, whose permittivities are the eigenvalues of the complex tensor. The electronic permittivity is the mean of those eigenvalues in the static limit, and so needn't be the mean index squared. At 589 nm the three polarisations have indices of 2.05, 3.20 and 4.76, and coefficients 4πk/λ of 0.54, 3.2 and 28 per μm. The principal polarisations aren't all linear here, so their indices differ from those of linear ones, which give the birefringence. Where the polarisations differ much, a real film or powder can be far from their mean, depending on its grains' size and orientation.", "Sunlight (AM1.5G) offers 13.3 mA/cm² above the band gap of 2.06 eV, of which a film 500 nm thick on a mirror, with no reflection at its front, absorbs 12.8. With only the radiative loss of a perfect absorber with that gap, a film's efficiency would be 20.7%. That is as uncertain as the absorption near the edge.", "The shift exceeds the gap that it corrects, so the strength of the absorption near the edge is uncertain. Where that absorption is strong, the index is uncertain too, even at long wavelengths. In a magnet one shift for all transitions is crude, and those within an ion's own shell, which colour many such crystals, are missing. With Am, spin–orbit coupling could lower the edge by anything from almost nothing to about 1.2 eV, and no value from this spectrum is corrected for that. If p, d or f levels of Am form a band edge, spin–orbit coupling mixes them, which can brighten a weak or forbidden transition, though not one that parity forbids. r²SCAN+U misplaces the f levels of Am, so the transitions from or to them are unreliable.", "The remaining notes are on the crystal's structure and ground state.", "The crystal's relaxation began in space group C2/c with 16 atoms in the primitive cell, and didn't keep that symmetry."]}, "run_times": {"this_property": ["HSE06 single point with band energies, 2 runs (32 atoms, 24 k-points, bands at 4 k-points, spin-polarised): 29 to 42 min each on 16 vCPUs (Intel Xeon).", "PBEsol+U single point, 2 runs (32 atoms, 8 k-points, spin-polarised): 34 to 48 s each on 4 vCPUs (Intel Xeon).", "PBEsol+U search for the lowest filling of the orbitals (32 atoms, 8 k-points, spin-polarised, light settings): 15 min on 4 vCPUs (Intel Xeon).", "r²SCAN+U single point with independent-particle optics, 2 runs (32 atoms, 120 k-points, spin-polarised): 59 s (1 k-point for the optics, 108 empty bands) and 44 min (155 empty bands, k·p interpolation between the k-points) on 16 vCPUs (AMD EPYC).", "Together these used 32 vCPU-hours."]}}